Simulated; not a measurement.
{"formula": "URuSb", "space_group": "P-62m", "property": "electric field gradients and quadrupole couplings", "method": {"name": "r²SCAN", "program": "dft", "known_error": "In our tests on 74 crystals, none a known magnet or with a U, 83 quadrupole couplings lay typically 10% from the measured ones, but small ones can be far off, and in four salts with nearly degenerate d orbitals Fe's Mössbauer splittings were mostly 1.6 to 3 times too large."}, "notes": ["The gradients are for atoms at rest. Vzz is the tensor's principal value of largest size. A coupling is the size of eQVzz/h, for the isotope's tabulated quadrupole moment Q (Stone, IAEA, INDC(NDS)-0833, 2021). A site's number counts its element's sites in the structure's order.", "Spin–orbit coupling is left out, which can move the gradients at and beside U and Sb. In our tests it moved some heavy elements' by next to nothing, and Bi's in Bi₂Se₃ by over half.", "The gradients are those of the magnetic state, whose order, uneven filling of the orbitals or slight distortion can give a site a gradient or an asymmetry that the structure's symmetry forbids. Where it makes a site's atoms differ, the largest is given. An NQR line leaves out the hyperfine field of that order, which would split it.", "The remaining notes are on the crystal's structure and ground state.", "A partly filled 5f shell has several states in r²SCAN, and a calculation can end in one that is up to 0.1 eV per atom above the lowest, with another gap and another ranking of the magnetic orders. In our tests, r²SCAN's volumes for metals with moments on uranium ran from 4% too small to 7% too large.", "DFT can miss strong correlation in the 5f bands of uranium, so the real states at the Fermi level may be quite different.", "r²SCAN can give a metal moments that are too large, or that the real one lacks, and can choose the wrong order."], "caution": "Some of these results are doubtful; see the notes after them.", "values": {"sites": {"U": {"Vzz_1e21_V_per_m2": null}, "Ru1": {"Vzz_1e21_V_per_m2": 7.64, "asymmetry": 0.0, "isotope": "101Ru", "quadrupole_coupling_size_MHz": 85.0, "highest_NQR_line_MHz": 25.5}, "Ru2": {"Vzz_1e21_V_per_m2": 15.4, "asymmetry": 0.0, "isotope": "101Ru", "quadrupole_coupling_size_MHz": 171, "highest_NQR_line_MHz": 51.4}, "Sb": {"Vzz_1e21_V_per_m2": 8.19, "asymmetry": 0.57, "Vzz_axis": "at right angles to c", "isotope": "121Sb", "quadrupole_coupling_size_MHz": 108, "highest_NQR_line_MHz": 30.6}}}, "structure": {"cell": {"a": 7.413, "c": 3.994}, "sites": [["U", "3f", 0.409, 0, 0], ["Ru", "1a", 0, 0, 0], ["Ru", "2d", "1/3", "2/3", 0.5], ["Sb", "3g", 0.7419, 0, 0.5]], "relaxed_in": "r²SCAN", "starting_structure": "a calculated one from the Materials Project"}, "ground_state": {"method": "r²SCAN", "program": "dft", "energy_above_hull_meV_per_atom": 30, "magnetic_order": "ferromagnetic", "kind_of_order_is_decided_in_this_method": false}, "notes_on_the_results": {"notes": ["In 10²¹ V/m², Vzz comes out as +11.9 (asymmetry 0.08) at U. That isn't given as a value, since the f shell may be partly filled, and this calculation can't be relied on for which of its orbitals are filled.", "By Löwdin's projections, Sb's p orbital along the axis of Vzz holds 1.04 electrons, and the two across it 1.12 each on average. These counts move charge from anions to cations, so they compare only between sites with like neighbours, and to about 0.03 electron. In our tests an imbalance of under 0.2 electron followed the gradient poorly.", "At Ru1 and Ru2, a coarser mesh of k-points may change the gradient by up to a quarter, or by 0.04 × 10²¹ V/m² where it is small.", "The remaining notes are on the crystal's structure and ground state.", "The ground state's moments on uranium are the spins alone, without the orbital moments that spin–orbit coupling brings. The real moments on uranium, and their order, may be quite different, and in many such metals they vanish.", "The magnetic order is undecided, since the lowest states are too close to rank with confidence."]}, "run_times": {"this_property": ["r²SCAN single point with electric field gradients, 2 runs (9 atoms, spin-polarised): 3.2 min (2,541 k-points) and 5.7 min (1,296 k-points) on 16 vCPUs.", "r²SCAN single point (9 atoms, 624 k-points, spin-polarised): 3.6 min on 4 vCPUs (AMD EPYC).", "Together these used 2.6 vCPU-hours."]}}